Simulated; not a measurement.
{"material": "amorphous C₅₇Si₂₈O₁₀H₅ at 2.458 g/cm³", "family": "covalent amorphous films", "design": {"base": "C", "second": "O", "second_percent": 10, "third": "Si", "third_percent": 28, "fourth": "H", "fourth_percent": 5, "packing": 90}, "nominal_atomic_percent": {"C": 57.0, "H": 5.0, "O": 10.0, "Si": 28.0}, "method": "One cell of this glass, which learned potentials quenched from the melt and DFT then relaxed. One cell's values scatter about the glass's. Springs hindered gas molecules from forming while it was hot, and O from bonding to C or H. The density is an input. So fast a quench leaves far more dangling bonds than a real film has, and the composition may really crystallise or unmix. VASP then calculated the cells in r²SCAN+rVV10 at one k-point, without spin. A cell counts as relaxed if no force is over 0.15 eV/Å. A learned potential proposes how the ions follow a strain or a field, and directions in which it slides are pinned. That can leave one cell's modulus a fifth too high. The moduli are Voigt's averages, an upper bound. Neighbours are counted within 0.4 Å of the sum of their covalent radii but not across four-membered rings, and their means are over the atoms other than hydrogen. The mean bond length averages each kind of bond's median, and leaves out bonds to hydrogen. The formation energy is from the elements' crystals and molecules, whose runs had their own cutoff and k-meshes, with no correction. The electrons' responses are plain r²SCAN's. The spectrum is of independent electrons on a finer mesh, with the empty bands raised by HSE06's shift. The index is at 633 nm, from ε∞ in a finite field, with that spectrum's dispersion. A defect's absorption can pull a cell's index below √ε∞.", "check_against_measurements": {"summary": "Against measurements on deposited films, at their measured densities, this method's mean error, and its root-mean-square error in a change, were: Young's modulus 15% high and 31% (9 cases, and 4 with no value); index 31% high and 76% (10 cases, and 7 with no value); dielectric constant κ 4% low and 23% (13 cases, and 1 with no value). Over amorphous materials of all sorts, they were 1% high and 2% for 50 bond lengths, and 1% high and 13% for 53 coordination numbers. The index did no better than predicting no change. No formation energy or thermal conductivity was compared.", "properties": {"Young's modulus": {"bar": "missed, with an error in a change of 31%, against a bar of 22% and 143% for predicting no change", "least_change_taken_as_resolved": "37%"}, "dielectric constant κ": {"bar": "missed, with an error in a change of 23%, against a bar of 15% and 40% for predicting no change", "least_change_taken_as_resolved": "27%"}, "mean bond length": {"bar": "missed, with an error in a change of 2.7% among films, against a bar of 2% and 22% for predicting no change", "least_change_taken_as_resolved": "4%"}, "mean coordination number": {"bar": "missed, with an error in a change of 13% (15% among films), against a bar of 10% and 69% for predicting no change", "least_change_taken_as_resolved": "17%"}}, "failed": {"refractive index": "an error in a change of 76%, against a bar of 3.5% and 18% for predicting no change"}}, "atoms_in_the_cell": {"C": 59, "H": 4, "O": 11, "Si": 29}, "density_g_per_cm3": 2.458, "youngs_modulus_gpa": 186.904, "mean_coordination": 3.354, "mean_bond_length_angstrom": 1.736, "formation_energy_ev_per_atom": -0.017, "pressure_gpa": -1.758, "bulk_modulus_gpa": 114.453, "shear_modulus_gpa": 76.111, "hse06_gap_between_levels_at_gamma_ev": 0.182, "failures": ["It gave no response to a field. Its gap in r²SCAN is under 0.25 eV, which is too narrow for a finite field."], "structure_from_the_learned_potential": {"cubic_cell_side_angstrom": 10.479, "positions_angstrom": {"C": [[3.08, 5.009, 2.354], [2.952, 8.903, 6.203], [7.834, 3.6, 4.209], [9.716, 7.061, 7.409], [10.145, 6.73, 8.845], [6.715, 0.056, 7.031], [9.939, 5.87, 5.21], [2.228, 0.392, 7.232], [4.237, 4.408, 4.532], [7.42, 7.843, 8.384], [1.937, 9.552, 6.94], [5.948, 9.865, 8.055], [6.865, 2.908, 3.26], [2.285, 7.057, 9.089], [2.918, 3.037, 8.228], [0.727, 8.955, 7.225], [8.453, 8.122, 7.299], [1.511, 2.502, 8.359], [6.085, 8.483, 8.343], [5.262, 8.929, 4.149], [8.144, 0.361, 7.273], [4.936, 7.818, 8.78], [3.22, 6.077, 8.896], [4.692, 6.395, 8.612], [6.185, 9.102, 1.342], [1.433, 7.003, 6.02], [4.391, 8.137, 3.4], [4.024, 9.829, 6.108], [6.8, 4.336, 9.265], [7.442, 0.002, 4.643], [6.819, 4.385, 7.738], [9.116, 5.917, 6.46], [4.88, 4.527, 5.743], [3.096, 5.223, 3.892], [0.465, 7.671, 6.802], [0.962, 5.813, 5.307], [0.48, 3.25, 9.007], [0.865, 6.78, 9.534], [6.295, 10.24, 0.374], [8.542, 6.606, 3.009], [7.78, 7.527, 4.028], [4.185, 4.429, 1.79], [5.184, 9.642, 5.336], [8.131, 2.963, 5.469], [3.572, 0.681, 6.694], [9.522, 6.624, 0.673], [8.5, 6.81, 1.582], [9.023, 6.417, 9.76], [0.601, 6.61, 0.584], [2.65, 7.622, 5.674], [9.475, 3.311, 8.638], [8.88, 9.552, 7.443], [0.037, 0.599, 8.22], [1.277, 1.174, 7.927], [1.669, 5.005, 4.461], [6.433, 10.315, 5.657], [4.492, 4.29, 0.357], [10.215, 9.795, 7.765], [7.756, 7.206, 9.535]], "H": [[6.792, 1.862, 3.61], [6.978, 2.594, 5.857], [3.528, 1.426, 5.879], [2.957, 3.603, 7.279]], "O": [[3.812, 0.088, 1.925], [1.821, 7.478, 2.966], [10.103, 9.033, 3.386], [2.269, 2.104, 1.06], [0.974, 9.391, 1.224], [3.226, 8.262, 0.803], [10.269, 1.177, 5.032], [8.583, 3.839, 0.936], [8.887, 9.922, 1.068], [2.174, 1.287, 3.619], [10.313, 1.02, 2.442]], "Si": [[4.356, 1.828, 8.081], [3.208, 1.554, 2.337], [10.163, 9.952, 2.038], [8.534, 4.415, 9.86], [7.916, 0.616, 0.358], [5.004, 0.081, 9.508], [6.931, 9.148, 3.415], [8.676, 1.071, 5.485], [4.923, 3.327, 3.128], [5.799, 3.047, 10.237], [7.535, 7.03, 5.888], [5.677, 5.608, 10.12], [1.644, 7.942, 1.437], [0.594, 1.724, 3.698], [5.669, 5.745, 6.962], [3.1, 4.345, 9.572], [0.535, 4.015, 3.354], [8.949, 1.42, 8.714], [4.39, 9.031, 1.874], [5.715, 3.219, 6.783], [6.916, 7.37, 0.702], [1.379, 5.059, 1.496], [7.451, 2.666, 1.418], [3.111, 7.11, 4.001], [8.575, 4.143, 7.021], [9.02, 4.977, 3.786], [1.401, 3.283, 0.149], [9.645, 7.626, 4.116], [3.415, 8.624, 9.426]]}}, "structure_relaxed_by_dft": {"cubic_cell_side_angstrom": 10.479, "positions_angstrom": {"C": [[3.095, 5.021, 2.35], [2.976, 8.922, 6.21], [7.812, 3.599, 4.281], [9.744, 7.063, 7.433], [10.163, 6.697, 8.853], [6.758, 0.065, 7.108], [9.966, 5.921, 5.223], [2.22, 0.425, 7.179], [4.235, 4.435, 4.525], [7.452, 7.829, 8.408], [1.958, 9.567, 6.96], [5.988, 9.88, 8.162], [6.89, 2.875, 3.276], [2.3, 7.058, 9.118], [2.928, 3.083, 8.143], [0.759, 8.951, 7.269], [8.493, 8.12, 7.344], [1.535, 2.527, 8.343], [6.117, 8.489, 8.402], [5.322, 8.952, 4.161], [8.198, 0.339, 7.299], [4.966, 7.81, 8.82], [3.237, 6.083, 8.887], [4.725, 6.372, 8.635], [6.052, 9.037, 0.983], [1.472, 7.013, 6.047], [4.441, 8.175, 3.368], [4.013, 9.875, 6.059], [6.788, 4.246, 9.203], [7.515, 0.02, 4.762], [6.853, 4.319, 7.675], [9.145, 5.947, 6.478], [4.886, 4.574, 5.722], [3.109, 5.252, 3.888], [0.497, 7.673, 6.837], [0.993, 5.843, 5.324], [0.517, 3.279, 9.029], [0.876, 6.769, 9.543], [6.292, 10.24, 0.186], [8.576, 6.621, 3.01], [7.823, 7.53, 4.09], [4.176, 4.399, 1.786], [5.202, 9.685, 5.332], [8.238, 3.029, 5.491], [3.563, 0.704, 6.608], [9.512, 6.635, 0.682], [8.479, 6.815, 1.581], [9.038, 6.359, 9.762], [0.596, 6.606, 0.604], [2.695, 7.631, 5.699], [9.504, 3.315, 8.621], [8.921, 9.543, 7.5], [0.07, 0.613, 8.24], [1.283, 1.211, 7.886], [1.684, 5.021, 4.473], [6.448, 10.353, 5.734], [4.48, 4.236, 0.346], [10.252, 9.792, 7.832], [7.762, 7.125, 9.524]], "H": [[6.836, 1.817, 3.604], [5.835, 2.136, 5.435], [3.53, 1.439, 5.787], [2.933, 3.611, 7.169]], "O": [[3.835, 0.09, 1.898], [1.814, 7.496, 2.998], [10.106, 9.061, 3.485], [2.268, 2.076, 1.059], [0.925, 9.409, 1.284], [3.171, 8.264, 0.805], [10.286, 1.251, 5.105], [8.555, 3.833, 0.924], [8.827, 9.923, 1.172], [2.178, 1.294, 3.621], [10.281, 1.035, 2.516]], "Si": [[4.371, 1.902, 7.955], [3.219, 1.538, 2.328], [10.128, 9.961, 2.122], [8.531, 4.391, 9.827], [7.923, 0.612, 0.391], [4.87, 0.178, 9.447], [7.047, 9.162, 3.595], [8.681, 1.164, 5.578], [4.91, 3.285, 3.144], [5.785, 2.999, 10.258], [7.558, 7.039, 5.926], [5.676, 5.535, 10.081], [1.606, 7.953, 1.464], [0.603, 1.757, 3.743], [5.679, 5.734, 6.977], [3.082, 4.339, 9.518], [0.522, 4.046, 3.371], [8.991, 1.448, 8.777], [4.418, 9.025, 1.816], [5.801, 3.146, 6.538], [6.861, 7.3, 0.671], [1.379, 5.053, 1.513], [7.444, 2.668, 1.439], [3.156, 7.155, 3.997], [8.642, 4.158, 7.017], [9.004, 5.004, 3.808], [1.418, 3.277, 0.177], [9.673, 7.602, 4.13], [3.428, 8.609, 9.453]]}}, "run_times": ["melt and quenches on learned NEPs in LAMMPS, and an anneal on PET-MAD-S 1.6, 6 runs (103 to 105 atoms): 4,299 to 12,293 s each on 4 vCPUs (AMD EPYC).", "r²SCAN+rVV10 relaxation in VASP, 5 runs (103 to 104 atoms): 298 to 1,053 s each on 16 vCPUs (AMD EPYC, Intel Xeon).", "r²SCAN response to a field in VASP, with no result, 3 runs: 39 to 64 s each on 16 vCPUs (AMD EPYC, Intel Xeon).", "r²SCAN+rVV10 elastic constants in VASP, 5 runs (103 to 104 atoms): 870 to 1,652 s each on 16 vCPUs (AMD EPYC, Intel Xeon).", "HSE06 levels in VASP, 4 runs (103 to 104 atoms): 62 to 260 s each on 16 vCPUs (AMD EPYC, Intel Xeon).", "r²SCAN optical spectrum in VASP, 4 runs (103 to 104 atoms): 366 to 611 s each on 16 vCPUs (AMD EPYC).", "r²SCAN response to a field in VASP (103 atoms): 1,009 s on 16 vCPUs (Intel Xeon).", "r²SCAN+rVV10 force constants in VASP (103 atoms): 841 s on 16 vCPUs (AMD EPYC)."]}